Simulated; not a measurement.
{"formula": "CaMn3(CO3)4", "space_group": "R32", "property": "relaxed structure and formation energy", "method": {"name": "r²SCAN+U (U = 1.7 eV on Mn)", "program": "dft", "known_error": "On oxides and halides with a U in our tests, it missed measured formation enthalpies by 0.03 eV per atom and volumes by 1% on average. Its competing phases and elements may have used one too. Put on one zero, their energies agreed within 0.13 meV per atom in nine of ten, but about one magnetic run in fifty ended in another state."}, "notes": ["A learned potential took the relaxation's first steps, and DFT finished it. No distortion of lower symmetry was looked for, except any that an order of spins or orbitals brings, so the crystal may be unstable against one.", "The hull is built from a list of measured and predicted phases of these elements, in the same method. Most of those were relaxed by a learned potential and then loosely by DFT, which in a few left the potential's cell as it was.", "The energies of the metals with a U, and of O₂, F₂ and Cl₂, each have a shift that is fitted to measured formation enthalpies.", "A label such as C1 counts that element's sites, in the structure's order.", "Our list of phases has no other structure of this formula, so none was compared.", "Its gap is called direct or indirect in the zone of the magnetic cell, which is twice as large as the crystal's primitive cell and folds its bands.", "In our tests on oxides of divalent Mn or Ni, the gap in r²SCAN with a U was mostly too narrow, by up to 1.8 eV.", "r²SCAN+U can choose the wrong magnetic order, or give one to a crystal that really has none."], "structure": {"cell": {"a": 9.734, "c": 8.09}, "sites": [["Ca", "3a", 0, 0, 0], ["Mn", "9d", 0.534, 0, 0], ["C", "3b", 0, 0, 0.5], ["C", "9e", 0.4629, 0, 0.5], ["O", "9e", 0.5949, 0, 0.5], ["O", "9e", 0.868, 0, 0.5], ["O", "18f", -0.0008, 0.2003, 0.8244]], "relaxed_in": "r²SCAN+U (U = 1.7 eV on Mn)", "before_relaxation": {"source": "a calculated one from the Alexandria database", "space_group": "R32", "cell": {"a": 9.843, "c": 8.215}, "sites": [["Ca", "3a", 0, 0, 0], ["Mn", "9d", 0.5338, 0, 0], ["C", "3b", 0, 0, 0.5], ["C", "9e", 0.4636, 0, 0.5], ["O", "9e", 0.5956, 0, 0.5], ["O", "9e", 0.8682, 0, 0.5], ["O", "18f", 0.0001, 0.2005, 0.8243]]}}, "values": {"formation_energy_eV_per_atom": -2.007, "energy_above_hull_meV_per_atom": 15, "band_gap_eV": 4.06, "gap_is_direct": false, "least_direct_gap_eV": 4.11, "density_g_per_cm3": 3.34, "volume_Å3_per_atom": 11.06, "magnetic_order": "antiferromagnetic", "kind_of_order_is_decided_in_this_method": true, "net_moment_μB_per_formula_unit": 0.0, "dimensions_of_bonding": 3, "is_polar": false, "nearest_neighbours_Å": {"C–O": 1.28, "Mn–O": 2.14, "Ca–O": 2.42}, "neighbours": {"Ca": "6 O at 2.42 Å [CaO₆ trigonal prism; 6 more O at 3.25 Å]", "Mn": "6 O (2 at 2.14, 2 at 2.19 and 2 at 2.21 Å) [MnO₆ octahedron, angles 74 to 105°]", "C1 and C2": "3 O at 1.28 to 1.29 Å", "O1 and O2": "1 C at 1.28 to 1.29 Å and 2 Mn at 2.19 to 2.21 Å", "O3": "1 C at 1.28 Å, 1 Mn at 2.14 Å (C–O–Mn 129°) and 1 Ca at 2.42 Å"}, "shortest_distances_of_other_pairs_Å": {"Mn–Mn": 3.5, "Ca–Mn": 3.91}, "lowest_mixture_of_other_formulas": [{"formula": "MnCO3", "space_group": "R-3c", "share_of_atoms": 0.5, "formation_energy_eV_per_atom": -1.855, "structure_is_from": "the Materials Project"}, {"formula": "CaMn(CO3)2", "space_group": "R-3", "share_of_atoms": 0.5, "formation_energy_eV_per_atom": -2.189, "structure_is_from": "OQMD"}], "energy_above_that_mixture_meV_per_atom": 15}, "notes_on_the_results": {"notes": ["Through its 6 O, Ca shares corners with 6 Mn and 6 C. Through its 6 O, Mn shares edges with 2 Mn, and corners with 2 Ca and 6 C. Through its 3 O, C1 shares corners with 6 Mn. Through its 3 O, C2 shares corners with 2 Ca and 4 Mn.", "The formation energy is relative to fcc Ca, Mn's fitted energy, graphite and O₂'s fitted energy.", "Occupations of the d shells' natural orbitals, out of 1 for each spin, with U = 1.7 eV on Mn: Mn, majority 1.00 × 3, 0.99 × 2 and minority 0.08 × 2, 0.02 × 3."]}, "run_times": {"relaxation_and_ground_state": ["The learned potential PET-OMat, first guess at the structure, which DFT may not use (20 atoms): 8 s on 4 vCPUs (Intel Xeon).", "r²SCAN+U single point, 5 runs (spin-polarised): from 15 s (20 atoms, 54 k-points) to 24 s (40 atoms, 3×3×3 k-mesh, light settings) on 4 vCPUs (AMD EPYC), summing to 89 s.", "r²SCAN+U single point, 8 runs (spin-polarised): from 13 s (40 atoms, 32 k-points, light settings) to 44 s (40 atoms, 88 k-points) on 16 vCPUs (AMD EPYC), summing to 2.6 min.", "r²SCAN+U relaxation (20 atoms, 54 k-points, spin-polarised, 6 steps): 17 s on 16 vCPUs (AMD EPYC).", "r²SCAN+U single point with band energies, 3 runs (40 atoms, 88 k-points, spin-polarised): from 53 s (bands at 10 k-points) to 2.0 min (bands at 80 k-points) on 16 vCPUs (AMD EPYC), summing to 4.5 min.", "Together these used 2.1 vCPU-hours."]}}